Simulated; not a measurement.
{"formula": "ErPO4", "space_group": "I4_1/amd", "property": "point defect", "of": {"defect": "Ca on Er's site"}, "method": {"name": "r²SCAN supercell at one k-point, searched from several starting structures in PBEsol, corrected for its size, and set against HSE06's band edges", "program": "VASP 6.6.1, with our DFT code for the band edges and the permittivity, and pydefect 0.10.1 for the correction", "known_error": "Twenty-four acceptors' levels were 0.26 eV from measured ones on average, and mostly too deep, and localised holes were up to 0.8 eV too deep; formation energies were 0.5 eV off for Schottky and Frenkel pairs, nearly all in halides, and a like calculation of neutral oxygen vacancies was 0.8 eV off."}, "notes": ["Charges from +1 to −1 were calculated, in a supercell of 72 atoms whose images lie 9.7 Å apart. There, at one mean-value k-point, away from Γ, VASP relaxed eight defect structures with PBEsol, and then, with r²SCAN, the best at each charge that the defect held. A relaxation stops, often at its first step in the second functional, once it is predicted to gain under 4 meV more in the first or 8 meV in the second, and that gain is counted. One that runs out of steps may have up to 50 meV left. The size correction (after Kumagai and Oba) uses a static permittivity of 8.0 to 9.2 by axis.", "Aligned by the mean electrostatic potential, HSE06's valence-band top lies 0.82 eV below r²SCAN's, and its conduction-band bottom 0.32 eV above r²SCAN's, whose gap is 6.94 eV with the supercell's settings. The 4f electrons of Er are held in the core, so any band edge, level or trapping that they would bring is left out. Unless it is said below, a deep level stays put while those edges move, so its depth changes by that edge's shift.", "The remaining notes are on the crystal's structure and ground state.", "Er is calculated as trivalent, with its 4f electrons held in the core, so their moment and levels are left out. Its PAW file is pslibrary's, regenerated with an added f projector that was set by agreement with VASP.", "The gap in r²SCAN is usually too narrow, but the 4f levels that are left out, above all Pr's and Tb's, can really lie inside a wide gap, and make the real one narrower still."], "caution": "Some of these results are doubtful; see the notes after them.", "structure": {"origin_choice": 2, "cell": {"a": 6.835, "c": 5.971}, "sites": [["Er", "4a", 0, 0.75, 0.125], ["P", "4b", 0, 0.25, 0.375], ["O", "16h", 0, 0.0741, 0.2138]], "relaxed_in": "r²SCAN", "starting_structure": "a measured one from the Crystallography Open Database"}, "values": {"host_band_gap_eV": 8.09, "stable_charges": [0, -1], "further_charges_may_be_stable": true, "transition_levels": [{"charges": "0/-1", "above_valence_band_eV": 1.2, "below_conduction_band_eV": 6.88, "kind": "hole localised at the defect"}], "formation_energy_with_fermi_level_at_valence_band_top_eV": {"0": 1.67, "-1": 2.87}, "formation_energy_with_fermi_level_in_mid_gap_eV": -1.17, "growth_for_these_energies": {"favours_the_defect": "most", "chemical_potentials_from_elements_at_0_K_eV": {"Ca": -6.66, "Er": -9.62}, "in_equilibrium_with": ["O₂ gas at 1000 K and 1 bar", "solid Ca₂P₂O₇"]}, "unpaired_electrons_outside_4f_shells": {"0": 1, "-1": 0}, "capture_of_a_carrier": {"charge_before": 0, "captures": "electron", "zero_phonon_line_eV": 6.88, "relaxation_energy_eV": 1.26, "mean_phonon_energy_meV": 78, "huang_rhys_factor": 16.2, "classical_barrier_to_nonradiative_capture_eV": 6.28, "emission_peak_if_radiative_eV": 5.62, "emission_width_at_300_K_eV": 0.77}}, "ground_state": {"method": "r²SCAN", "program": "our DFT code", "energy_above_hull_meV_per_atom": 0, "magnetic_order_without_4f_moments": "none"}, "notes_on_the_results": {"notes": ["At the level (0/−1) the hole is localised on a single O (one with 1 Ca, 1 Er and 1 P neighbours). Its energy is taken from the orbital that it empties, in the distorted cell with that orbital filled, since r²SCAN would spread it out, and moves with the valence-band top from r²SCAN to HSE06. It isn't known whether the defect can turn positive, since no starting structure put a second hole into the first one's distortion.", "At a charge of −1, it has 8 O at 2.33 to 2.42 Å, where Er had 8 O at 2.28 to 2.35 Å. At a charge of 0 the defect has the localised hole. 67% of its orbital is on one O, with 16% on another O nearby. The first O's bond to P, of 1.52 Å, lengthens by 0.07 Å, its bond to Er, of 2.25 Å, lengthens by 0.21 Å, and its bond to Ca, of 2.42 Å, lengthens by 0.12 Å.", "At a charge of 0 the defect can capture an electron from the conduction-band bottom, which frees 6.88 eV. The atoms then move, by 2.9 amu^½ Å in mass-weighted distance, and give 1.26 eV to phonons, so the emission peaks at 5.62 eV. Of that relaxation, 0.39 eV is the correction for the cell's size, mostly for the ions' polarisation beyond it. The motion and its forces are only those within the cell. By the forces that set off that motion, the phonons' mean energy is 78 meV, and so the Huang–Rhys factor is 16. That makes the band 0.74 eV wide at half its height in the cold, and 0.77 eV at 300 K. The two states' parabolas cross 6.3 eV up, which is the classical barrier to capture without light. Any error in HSE06's gap passes into these energies. Stiff modes rule the phonons' mean energy, so the Huang–Rhys factor is a lower bound. The electron is taken from its band's edge, though by this method it first traps itself in this crystal, by 0.40 eV, which would lower the zero-phonon line by as much. In our tests in GaN, this method's emission peaks were 0.15 to 0.9 eV too low.", "By this method a hole also traps itself in the perfect crystal, by 0.52 eV, so no more than the rest of its depth binds it to the defect.", "O₂ is taken as no richer than at 1000 K and 1 bar, and all else is at 0 K. With the Fermi level less than 5.21 eV below the conduction-band bottom its energy is below zero, so it would form until it had pushed the Fermi level back.", "Only the nearest neighbours are listed, so longer bonds may be left out. HSE06 often makes so wide a gap too narrow, by a few tenths of an eV or, in the widest, by over 2 eV, so levels may lie further from one edge or both than is given, and one just inside the true gap may be missed. The edges' error also passes into the formation energies of charged states, and of those with a shallow or localised carrier.", "The remaining notes are on the crystal's structure and ground state.", "Learned potentials relaxed some other structures of this formula and put them higher, and DFT didn't calculate them, so one may still be lower."]}, "run_times": {"this_property": ["Our DFT code, r²SCAN single point (12 atoms, 4×4×4 k-mesh): 5 s on 4 vCPUs (Intel Xeon 6975P-C).", "Our DFT code, HSE06 single point with band energies (12 atoms, 32 k-points, bands at 1 k-point): 18 s on 16 vCPUs (AMD EPYC).", "Our DFT code, r²SCAN single point with band energies (12 atoms, 5×5×5 k-mesh, bands at 4 k-points): 6 s on 4 vCPUs (AMD EPYC).", "Our DFT code, r²SCAN DFPT Γ-point phonons, permittivity and Born charges with their ground state (12 atoms, 4×4×4 k-mesh): 47 s on 16 vCPUs (AMD EPYC).", "pydefect, finite-size charge corrections, 14 runs: 2 to 3 s each on 4 vCPUs (AMD EPYC), summing to 30 s.", "Its runs, timed or not, include those on the perfect crystal, and any on an element, but not those behind its hull of competing phases."]}}